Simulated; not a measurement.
{"formula": "TlClO4", "space_group": "Pnma", "property": "Seebeck coefficient against doping and temperature", "of": {"carriers": "holes"}, "method": {"name": "Boltzmann equation at a constant relaxation time, on HSE06's bands with spin–orbit coupling, as our own script fitted them to its levels and r²SCAN's", "program": "The DFT code and BoltzTraP2 26.3.1", "known_error": "In our only tests with gaps over 1 eV in r²SCAN, on three oxides and TiCoSb, whose gaps reach 2.2 eV, it fell short of all 14 measured coefficients, typically by a third. Our checks add no k-points between the lines that a note describes, so a value can occasionally be off by several times what they show, above all where many bands cross near an edge, as in a supercell."}, "notes": ["Each mass is that of one parabolic band with as many holes and the same conductivity or Seebeck coefficient.", "The values without an axis are for grains of all orientations side by side.", "While one sign of carrier conducts, the coefficient depends on how the relaxation time changes with energy, and not on its length. The second set of values has scattering in proportion to the density of states, which in doped crystals missed measurements by more, nearly always falling short, and sometimes had the wrong sign.", "Doping only moves the Fermi level in the static crystal's bands, which is crude at 10²¹ per cm³. Phonon drag and polarons are left out, and whether the crystal can be so doped or so heated isn't calculated.", "The remaining notes are on the crystal's structure and ground state.", "The gap in r²SCAN is typically 20 to 30% too narrow, by our tests.", "With spin–orbit coupling a gap in r²SCAN is usually too narrow, so it needn't be nearer the real one than the gap without."], "caution": "Some of these results are doubtful; see the notes after them.", "structure": {"cell": {"a": 9.28, "b": 5.77, "c": 7.476}, "sites": [["Tl", "4c", 0.1782, 0.25, 0.1673], ["Cl", "4c", 0.0723, 0.25, 0.6901], ["O", "4c", 0.192, 0.25, 0.5652], ["O", "4c", 0.4369, 0.25, 0.9041], ["O", "8d", 0.0822, 0.045, 0.8035]], "relaxed_in": "r²SCAN", "starting_structure": "a calculated one from the Materials Cloud three-dimensional crystals database, as copied in the data set Massive Atomic Diversity"}, "values": {"net_doping_per_cm3": [1e+18, 1e+19, 1e+20, 1e+21], "seebeck_coefficient_microvolt_per_K": {"300 K": [609, 412, 220, 71], "600 K": [707, 508, 313, 139], "900 K": [769, 571, 374, 190]}, "seebeck_coefficient_with_scattering_by_density_of_states_microvolt_per_K": {"300 K": [560, 363, 172, 20], "600 K": [645, 446, 250, 72], "900 K": [708, 510, 314, 133]}, "seebeck_coefficient_by_axis_microvolt_per_K": {"a": {"300 K": [600, 402, 210, 60], "600 K": [685, 487, 291, 109], "900 K": [732, 534, 336, 144]}, "b": {"300 K": [671, 474, 281, 120], "600 K": [814, 616, 420, 243], "900 K": [879, 681, 483, 289]}, "c": {"300 K": [609, 412, 220, 65], "600 K": [693, 495, 299, 115], "900 K": [740, 541, 344, 151]}}, "conductivity_over_relaxation_time_1e18_per_ohm_m_s": {"300 K": [0.016, 0.16, 1.5, 12], "600 K": [0.011, 0.11, 1.1, 8.9], "900 K": [0.0084, 0.084, 0.83, 7.2]}, "conductivity_over_relaxation_time_by_axis_1e18_per_ohm_m_s": {"a": {"300 K": [0.022, 0.22, 2.1, 14], "600 K": [0.014, 0.14, 1.4, 10], "900 K": [0.0093, 0.093, 0.9, 7.1]}, "b": {"300 K": [0.0033, 0.033, 0.35, 4.9], "600 K": [0.0047, 0.047, 0.48, 5.5], "900 K": [0.0059, 0.059, 0.6, 6.4]}, "c": {"300 K": [0.022, 0.21, 2.1, 16], "600 K": [0.015, 0.15, 1.5, 11], "900 K": [0.01, 0.1, 0.99, 8.0]}}, "fermi_level_below_the_valence_band_top_eV": {"300 K": [-0.12, -0.06, 0.0, 0.12], "600 K": [-0.31, -0.19, -0.06, 0.08], "900 K": [-0.52, -0.34, -0.16, 0.03]}, "conductivity_mass_in_electron_masses": {"300 K": [1.8, 1.8, 1.9, 2.4], "600 K": [2.5, 2.5, 2.5, 3.2], "900 K": [3.3, 3.3, 3.4, 3.9]}, "seebeck_mass_in_electron_masses": {"300 K": [2.5, 2.5, 2.5, 2.4], "600 K": [2.6, 2.6, 2.6, 2.7], "900 K": [2.8, 2.8, 2.8, 2.9]}, "highest_power_factor_over_relaxation_time_1e10_W_per_m_K2_s": {"300 K": 8.3, "600 K": 18, "900 K": 26}, "doping_at_that_power_factor_per_cm3": {"300 K": 3e+20, "600 K": 7e+20, "900 K": 1e+21}, "seebeck_coefficient_at_that_power_factor_microvolt_per_K": {"300 K": 149, "600 K": 162, "900 K": 190}, "gap_of_these_bands_eV": 5.95}, "ground_state": {"method": "r²SCAN", "program": "dft", "energy_above_hull_meV_per_atom": 104, "magnetic_order": "none"}, "notes_on_the_results": {"notes": ["The bands are r²SCAN's, corrected by a fit to HSE06's own levels at 36 k-points. Near the edges the fit misses a point that is left out of it by about 6 meV, on average.", "The bands have a gap of 5.95 eV, against a gap of 5.07 eV in r²SCAN with spin–orbit coupling.", "Within 0.3 eV of their top, the valence bands have maxima at Γ (one valley) and at the zone-boundary point k = (0.5, 0.5, 0) (one valley, shared by 2 bands, 0.23 eV lower). Here k is in the reciprocal axes of the conventional cell. Valleys with a barrier of under 15 meV between them count as one. Where two bands cross, the interpolation can make the crossing look like a valley.", "The sums count the calculated bands' states within 1.2 eV of the band edges, with BoltzTraP2's limit on the Fermi function's argument (fd._FD_XMAX) set to 60. For the second set, our script finds the mean squared velocity at each energy in bins of 0.005 meV, on up to eight randomly shifted k-meshes.", "BoltzTraP2 interpolated the bands from 320 k-points that symmetry leaves distinct, and misses further points near the edges by about 1 meV. The crystal's lattice planes lie up to 9.3 Å apart, so each k-point near a band edge was put on a line of 12 across the zone, at right angles to those planes. As a check, the sums were repeated with lines of half as many, and with a Fourier series that is smoother from one line to the next, each time with other random shifts. That changes the given tables of Seebeck coefficients and conductivities by 3% or less, with a coefficient's size taken as at least 86 μV/K and at most 500.", "The highest power factor is sought among the dopings of 10¹⁷ to 10²¹ per cm³ that give the coefficient the carriers' own sign, and leave the Fermi level within 0.5 eV of the gap. At 900 K it is still rising at one of those limits.", "The remaining notes are on the crystal's structure and ground state.", "Learned potentials relaxed some other structures of this formula and put them higher, and DFT didn't calculate them, so one may still be lower."]}, "run_times": {"this_property": ["r²SCAN+SOC single point with band energies, 6 runs (24 atoms, 24 k-points): from 18 s (bands at 8 k-points) to 78 s (bands at 56 k-points) on 16 vCPUs (Intel Xeon), summing to 4.2 min.", "Gaussian-process model of a hybrid's correction to the bands, 3 runs: 1 to 2 s each on 4 vCPUs (AMD EPYC), summing to 5 s.", "HSE06+SOC single point with band energies, 3 runs (24 atoms, 12 k-points, light settings): from 2.2 min (bands at 9 k-points) to 2.6 min (bands at 12 k-points) on 32 vCPUs (Intel Xeon), summing to 7.3 min.", "r²SCAN+SOC single point with band energies, 3 runs (24 atoms, 24 k-points, bands at 68 k-points): 59 to 88 s each on 16 vCPUs (Intel Xeon), summing to 3.7 min.", "BoltzTraP2, band interpolation and Boltzmann transport, 3 runs (24 atoms, 17 bands): from 26 s (179 irreducible k-points) to 31 s (320 irreducible k-points) on 4 vCPUs (AMD EPYC), summing to 86 s.", "BoltzTraP2, band interpolation and search for valleys (24 atoms, 17 bands, 122 irreducible k-points): 4 s on 4 vCPUs (AMD EPYC).", "Together these used 6.1 vCPU-hours."]}}